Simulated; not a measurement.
{"formula": "Na5CuO2Se", "space_group": "P4/mmm", "property": "relaxed structure and formation energy", "method": {"name": "r²SCAN", "program": "dft", "known_error": "On compounds other than oxides and halides in our tests, it missed measured formation enthalpies by 0.06 eV per atom and volumes by 1.6% on average. Its competing phases and elements may have used any of our builds. Put on one zero, their energies agreed within 0.13 meV per atom in nine of ten, but about one magnetic run in fifty ended in another state."}, "notes": ["A learned potential took the relaxation's first steps, and DFT finished it. No distortion of lower symmetry was looked for, except any that an order of spins or orbitals brings, so the crystal may be unstable against one.", "The hull is built from a list of measured and predicted phases of these elements, in the same method. Most of those were relaxed by a learned potential and then loosely by DFT, which in a few left the potential's cell as it was.", "In our tests the cohesive energies of 22 transition metals missed by 0.4 eV per atom on average, and a compound carries its elements' errors in proportion.", "A label such as Na1 counts that element's sites, in the structure's order.", "The formation energy is relative to bcc Na, fcc Cu, O₂ molecules and trigonal Se.", "Our list of phases has no other structure of this formula, so none was compared.", "r²SCAN binds monovalent Cu in oxides too weakly against divalent Cu and the metal, by about 0.1 eV for each Cu atom in our test against measurement. So it makes Cu₂O unstable against CuO and Cu, though the real one is stable.", "r²SCAN puts Cu's and Ag's filled d levels too high, so such a compound's gap is typically 0.6 to 1.1 eV too narrow, and can close."], "structure": {"cell": {"a": 4.581, "c": 8.166}, "sites": [["Na", "1a", 0, 0, 0], ["Na", "4i", 0, 0.5, 0.2463], ["Cu", "1b", 0, 0, 0.5], ["O", "2g", 0, 0, 0.2816], ["Se", "1c", 0.5, 0.5, 0]], "relaxed_in": "r²SCAN", "before_relaxation": {"source": "a calculated one, made by putting other elements into a structure from the Materials Project or the Crystallography Open Database and relaxing it with the learned potential PET-OMat", "space_group": "P4/mmm", "cell": {"a": 4.64, "c": 8.262}, "sites": [["Na", "1a", 0, 0, 0], ["Na", "4i", 0, 0.5, 0.2457], ["Cu", "1b", 0, 0, 0.5], ["O", "2g", 0, 0, 0.2811], ["Se", "1c", 0.5, 0.5, 0]]}}, "values": {"formation_energy_eV_per_atom": -1.275, "energy_above_hull_meV_per_atom": 0, "cohesive_energy_eV_per_atom": 3.22, "band_gap_eV": 1.93, "gap_is_direct": false, "least_direct_gap_eV": 2.07, "density_g_per_cm3": 2.8, "volume_Å3_per_atom": 19.04, "magnetic_order": "none", "dimensions_of_bonding": 3, "is_polar": false, "nearest_neighbours_Å": {"Cu–O": 1.78, "Na–O": 2.3, "Na–Se": 3.05}, "neighbours": {"Na1": "2 O at 2.30 Å (180° apart), 8 Na at 3.05 Å and 4 Se at 3.24 Å [NaO₂Se₄ octahedron]", "Na2": "2 O at 2.31 Å (166° apart), 2 Na at 3.05 Å and 2 Se at 3.05 Å [NaO₂Se₂, with angles of 95, 97 and 166°]", "Cu": "2 O at 1.78 Å (180° apart)", "O": "1 Cu at 1.78 Å and 5 Na (1 at 2.30 and 4 at 2.31 Å) [OCuNa₅ octahedron, angles 83 to 97°]", "Se": "12 Na (8 at 3.05 and 4 at 3.24 Å) [SeNa₁₂ cuboctahedron]"}, "shortest_distances_of_other_pairs_Å": {"Na–Cu": 3.09}, "lowest_mixture_of_other_formulas": [{"formula": "Na3CuO2", "space_group": "P4_2/mnm", "share_of_atoms": 0.667, "formation_energy_eV_per_atom": -1.242, "structure_is_from": "the Materials Project"}, {"formula": "Na2Se", "space_group": "Fm-3m", "share_of_atoms": 0.333, "formation_energy_eV_per_atom": -1.266, "structure_is_from": "the Materials Project"}], "energy_above_that_mixture_meV_per_atom": -25}, "notes_on_the_results": {"notes": ["Through its 2 O and 4 Se, Na1 shares faces with 8 Na, edges with 4 Na, and corners with 20 Na (Na–Se–Na 122 to 180°). Through its 2 O and 2 Se, Na2 shares faces with 2 Na, edges with 5 Na, and corners with 14 Na (Na–Se/O–Na 97 to 180°). That count leaves out Cu.", "The relaxed crystal is itself among the listed phases, one from Alexandria.", "No moments survive from a start with parallel spins.", "The band gap is indirect, from Z to Γ. The least direct gap lies at Γ."]}, "run_times": {"relaxation_and_ground_state": ["r²SCAN single point, 2 runs (9 atoms): 12 s (216 k-points) and 15 s (75 k-points, spin-polarised) on 4 vCPUs (Intel Xeon).", "r²SCAN relaxation (9 atoms, 75 k-points, 5 steps): 13 s on 4 vCPUs (Intel Xeon).", "r²SCAN single point with band energies, 3 runs (9 atoms, 75 k-points): from 9 s (bands at 7 k-points) to 11 s (bands at 59 k-points) on 4 vCPUs (Intel Xeon), summing to 30 s.", "Together these used 4.7 vCPU-minutes."]}}